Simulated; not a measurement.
{"formula": "C13H10N2O3", "space_group": "P-1", "property": "effective masses", "method": {"name": "r²SCAN+rVV10 without spin–orbit coupling or phonons, as the bare bands' conductivity masses, averaged over each edge's carriers at 300 K", "program": "The DFT code and BoltzTraP2 26.3.1"}, "notes": ["A carrier's mass is the harmonic mean over directions.", "The distance to the next band is the least at one k-point, among the states within 0.1 eV of the edge.", "A density-of-states mass gives the effective density of states at 300 K, and can lie under the conductivity mass where a band isn't parabolic.", "Values are capped at 50 mₑ. A heavier mass is only rough, and the interpolation's noise can make it far too light.", "Coordinates of k are in the reciprocal axes of the conventional cell."], "caution": "The crystal's structure or ground state is in some doubt; see the notes after the results.", "values": {"electron_mass_mₑ": 3.3, "electron_masses_by_direction_mₑ": {"at 12° from b": 2.4, "at 11° from the normal to the bc plane": 2.7, "at 3° from c": 10}, "electron_density_of_states_mass_mₑ": 3.1, "effective_density_of_conduction_states_at_300_K_per_cm3": 1.4e+20, "conduction_bottom_at": "zone-boundary point k = (−0.5, 0.5, 0.5)", "distance_to_the_next_conduction_band_eV": 0.14, "hole_mass_mₑ": 10, "hole_masses_by_direction_mₑ": {"at 18° from a": 5.2, "at 18° from the normal to the ac plane": 12, "at 5° from c": "over 50"}, "hole_density_of_states_mass_mₑ": 7.2, "effective_density_of_valence_states_at_300_K_per_cm3": 4.9e+20, "valence_top_at": "zone-boundary point k = (0.5, −0.5, 0)", "distance_to_the_next_valence_band_eV": 0.27}, "structure": {"cell": {"a": 5.132, "b": 9.298, "c": 11.124, "alpha": 92.47, "beta": 92.69, "gamma": 94.84}, "sites": [["C", "2i", 0.0077, 0.2569, 0.0685], ["C", "2i", 0.0259, 0.0992, 0.6869], ["C", "2i", 0.0231, 0.2127, 0.9492], ["C", "2i", 0.1959, 0.6507, 0.9268], ["C", "2i", 0.1895, 0.1171, 0.8981], ["C", "2i", 0.1977, 0.0649, 0.7819], ["C", "2i", 0.2268, 0.4475, 0.6222], ["C", "2i", 0.2907, 0.6431, 0.043], ["C", "2i", 0.3754, 0.4568, 0.3135], ["C", "2i", 0.3985, 0.962, 0.7546], ["C", "2i", 0.4531, 0.4134, 0.6777], ["C", "2i", 0.4341, 0.2016, 0.3949], ["C", "2i", 0.4916, 0.6468, 0.6348], ["H", "2i", 0.0444, 0.387, 0.5942], ["H", "2i", 0.1325, 0.2218, 0.1404], ["H", "2i", 0.1778, 0.4428, 0.2752], ["H", "2i", 0.2675, 0.5974, 0.8483], ["H", "2i", 0.2441, 0.9216, 0.5795], ["H", "2i", 0.2408, 0.1686, 0.353], ["H", "2i", 0.3306, 0.0784, 0.9623], ["H", "2i", 0.4439, 0.5864, 0.0841], ["H", "2i", 0.422, 0.195, 0.4923], ["H", "2i", 0.4961, 0.3085, 0.7071], ["O", "2i", 0.1616, 0.7245, 0.1196], ["O", "2i", 0.247, 0.5896, 0.5954], ["O", "2i", 0.433, 0.0632, 0.1686], ["N", "2i", 0.103, 0.8795, 0.398], ["N", "2i", 0.3819, 0.8994, 0.6428]], "relaxed_in": "r²SCAN+rVV10", "starting_structure": "a measured one from the Crystallography Open Database"}, "ground_state": {"method": "r²SCAN+rVV10", "program": "dft", "energy_above_hull_meV_per_atom": 308, "magnetic_order": "none"}, "notes_on_the_results": {"notes": ["The valence band comes within 0.02 eV of its top at the zone-boundary point k = (−0.5, 0.5, 0.5) too.", "Holes, whose edge lies at the zone-boundary point k = (0.5, −0.5, 0): 5.22 mₑ at 18° from a, 12.3 at 18° from the normal to the ac plane and 64 at 5° from c, with a harmonic mean of 10.4. Their band comes within 0.02 eV of that edge at the zone-boundary point k = (−0.5, 0.5, 0.5), where the gap counts as direct. Their density-of-states mass, with all bands and valleys, is 7.20 mₑ. At the edge's own wavevector, the next band lies 0.35 eV lower. Among the states within 0.1 eV of the edge, that vertical distance falls to about 0.27 eV.", "The remaining notes are on the crystal's structure and ground state.", "Its volume ends 8% smaller than in the measured structure from which it began. The calculation leaves out thermal and zero-point expansion.", "In our tests on crystals of molecules, so narrow a gap in r²SCAN+rVV10 was typically 25 to 40% narrower than HSE06's, which may itself be too narrow."], "on_the_method": {"known_error": "We have no test on crystals of molecules or on bands as narrow as its electrons' and holes', whose masses depend strongly on the functional, and whose real carriers often hop as small polarons."}}, "run_times": {"this_property": ["r²SCAN+rVV10 single point with band energies, 5 runs (56 atoms, 20 k-points): from 15 s (bands at 50 k-points) to 53 s (bands at 42 k-points) on 16 vCPUs, summing to 2.9 min.", "BoltzTraP2, band interpolation and Boltzmann transport (56 atoms, 5 bands, 356 irreducible k-points): 6 s on 4 vCPUs (AMD EPYC).", "Together these used 47 vCPU-minutes."]}}